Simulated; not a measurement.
{"formula": "Pb4IF7", "space_group": "Cmcm", "property": "spin–orbit splittings at the band edges", "method": {"name": "r²SCAN with spin–orbit coupling", "program": "dft", "known_error": "In our tests on 11 semiconductors with no atom heavier than tellurium, r²SCAN's split-off energies were typically 5% under the measured ones (in Carrier and Wei, arXiv:cond-mat/0403409), while its gaps are usually too narrow, and its spin splittings have had only one test against measurement (Sakano et al., arXiv:1205.3005)."}, "notes": ["The bands, and so the gap, were made self-consistent with spin–orbit coupling, with no atom moved.", "The crystal has an inversion, which with time reversal keeps every level twofold, so no band's spins are split.", "Coordinates of k are in the reciprocal axes of the conventional cell.", "The remaining notes are on the crystal's structure and ground state.", "Without spin–orbit coupling, the gap in r²SCAN of a halide of Tl or Pb is typically about 10% too narrow.", "With spin–orbit coupling a gap in r²SCAN is usually too narrow, so it needn't be nearer the real one than the gap without."], "values": {"r²SCAN_gap_without_the_coupling_eV": 3.44, "r²SCAN_gap_with_the_coupling_eV": 2.95, "valence_top_at": "near k = (0.49, 0.4, 0.5)", "conduction_bottom_at": "near k = (0, 1, 0.06)", "valence_spin_splitting_meV": 0, "valence_spin_splitting_coefficient_α_eV_Å": 0, "conduction_spin_splitting_meV": 0, "conduction_spin_splitting_coefficient_α_eV_Å": 0}, "structure": {"cell": {"a": 6.093, "b": 24.964, "c": 6.018}, "sites": [["Pb", "4c", 0, 0.0465, 0.25], ["Pb", "4c", 0, 0.4414, 0.25], ["Pb", "4c", 0, 0.6737, 0.25], ["Pb", "4c", 0, 0.848, 0.25], ["I", "4c", 0, 0.2502, 0.25], ["F", "4c", 0, 0.9387, 0.25], ["F", "8e", 0.2744, 0, 0], ["F", "16h", 0.2327, 0.3795, 0.5197]], "relaxed_in": "r²SCAN", "starting_structure": "a calculated one from the Materials Project"}, "ground_state": {"method": "r²SCAN", "program": "dft", "energy_above_hull_meV_per_atom": 2, "magnetic_order": "none"}, "notes_on_the_results": {"notes": ["Without the coupling, neither edge is a threefold level that lies clear of the other bands, so no split-off energy is given."]}, "run_times": {"this_property": ["r²SCAN+SOC single point with band energies (24 atoms, 20 k-points, with a search for the band edges over many further k-points): 38 s on 16 vCPUs (AMD EPYC)."]}}